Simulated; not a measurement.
{"formula": "Co2Ni5Ir", "space_group": "Immm", "property": "magnetocrystalline anisotropy and orbital moments", "method": {"name": "r²SCAN with spin–orbit coupling, in the projected form, by second variation, summed by tetrahedra, without the spins' canting", "program": "dft", "known_error": "On 20 ferromagnetic metals in our tests, given their measured structures and orders, it had the measured easy direction for 16 and the anisotropy constant within a factor of two for 10, but another order can reverse its sign. r²SCAN has no unique form for spins that can tilt. On 60 random magnets with small cells, in the DFT code but with smearing, older PAW data and coarser k-meshes, the spin–orbit part in its multicollinear form, which we trust less, differed from the projected form's by a median of 21%, and had the other sign for 6."}, "notes": ["The anisotropy field is 2K/M, the magnetic hardness is √(K/μ₀M²), and the bound on the energy product is for a coercivity as large as that field.", "With so heavy an element, second variation can be a third off a self-consistent result.", "The anisotropy is for 0 K, and includes the dipolar energy. We haven't tested the orbital moments against measurements.", "An element's sites are numbered as they come in the structure.", "The remaining notes are on the crystal's structure and ground state.", "r²SCAN puts the magnetic metals Cr, Fe and Co too low in energy beside many of their compounds, so one that has been made can seem unstable, most of all where that element is among its competing phases.", "r²SCAN can give a metal moments that are too large, or that the real one lacks, and can choose the wrong order."], "structure": {"cell": {"a": 2.492, "b": 7.691, "c": 9.347}, "sites": [["Co", "4i", 0, 0, 0.2542], ["Ni", "2a", 0, 0, 0], ["Ni", "8l", 0, 0.27, 0.3706], ["Ir", "2d", 0.5, 0, 0.5]], "relaxed_in": "r²SCAN", "starting_structure": "a calculated one from the Alexandria database"}, "values": {"anisotropy_constant_MJ_per_m3": 4.84, "anisotropy_energy_meV_per_magnetic_atom": 0.39, "easy_axis": "a", "hard_axis": "b", "direction_is_clear_of_the_k_point_error": true, "anisotropy_field_T": 12, "magnetic_hardness_parameter": 2.35, "bound_on_the_energy_product_kJ_per_m3": 218, "spin_magnetisation_T": 1.05, "orbital_moments_μB": {"spins along a": {"Co": 0.067, "Ni1": 0.067, "Ni2": 0.042, "Ir": 0.074}, "spins along c": {"Co": 0.088, "Ni1": 0.059, "Ni2": 0.042, "Ir": 0.109}}}, "ground_state": {"method": "r²SCAN", "program": "dft", "energy_above_hull_meV_per_atom": 92, "magnetic_order": "ferromagnetic"}, "notes_on_the_results": {"notes": ["Spin–orbit coupling is added to the collinear state by second variation. In r²SCAN the spin moments within atomic spheres are Co 2.02, Ni1 0.81, Ni2 0.82, Ir 0.57 μB. The magnetic atoms are taken to be those of Co, Ni1 and Ni2.", "The easiest direction is a. Spins along c cost 0.386 meV per magnetic atom more, and along b, the hardest, 0.768. The barrier between the first two is K = 4.84 MJ/m³, to within about 0.72 from the k-points and how they are summed.", "In meV per magnetic atom, the energy along c less that along a is made of +0.268 from spin–orbit coupling in second variation with smearing, +0.114 from removing the smearing and +0.004 from the dipolar fields between the atoms (without a sample's shape). Half the change in each element's spin–orbit energy is Co +0.032, Ni −0.042, Ir −0.096. That splits what two elements cause together equally between them, and would add up to the first part if second order were exact. Here the shares add up to −0.106, which is far from it, so they are at best a rough guide to which element causes the anisotropy.", "Orbital moments are means over a site's atoms, projected on orthogonalised (Löwdin) atomic orbitals, in second variation, and positive where parallel to the atom's spin.", "The dipolar part is summed over the spin density of the run without spin–orbit coupling. It leaves out each atom's field on itself, taking an atom to be all the points that lie nearest to it. With touching spheres as the atoms, it would be +0.003 meV per magnetic atom, in place of +0.004.", "In its projected form, r²SCAN sees the spin density only along the direction that is being tested, so a tilt of the spins away from that direction has no exchange field. Symmetry lets the spins cant when they lie along some of these directions. The projected form leaves out the energy of that canting, which can exceed the whole anisotropy, and reverse its sign.", "By the DFT code's own check, second variation's spin–orbit part may be off even in sign, through terms of higher order in the coupling or too coarse a k-mesh.", "The finest k-mesh has 14,580 points. The directions' energies are summed on it by tetrahedra, which have no smearing but converge more slowly with the k-mesh. The density, the spin and orbital moments and the elements' shares have a Gaussian smearing of 0.1 eV. The PAW data and the cutoff, of 627 eV, are the defaults of the DFT code."]}, "run_times": {"this_property": ["r²SCAN single point (8 atoms, 540 k-points, spin-polarised): 78 s on 4 vCPUs (Intel Xeon).", "NumPy and SciPy, dipolar sum over the spin density: 6 s on 4 vCPUs (Intel Xeon).", "r²SCAN single point with force-theorem magnetic anisotropy, continued from the converged state, 2 runs (8 atoms, 540 k-points, spin-polarised): 12 min (4,320-point k-mesh for the non-self-consistent bands) and 31 min (14,580-point k-mesh for the non-self-consistent bands) on 4 vCPUs (Intel Xeon).", "Together these used 2.9 vCPU-hours."]}}